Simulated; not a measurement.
{"formula": "RbLiSiF6", "space_group": "P312", "property": "electric field gradients and quadrupole couplings", "method": {"name": "r²SCAN", "program": "dft", "known_error": "In our tests on 74 crystals, 83 quadrupole couplings of various elements lay typically 10% from the measured ones, and within 25% four times in five, though small ones can be far off."}, "notes": ["The gradients are for atoms at rest. Vzz is the tensor's principal value of largest size. A coupling is the size of eQVzz/h, for the isotope's tabulated quadrupole moment Q (Stone, IAEA, INDC(NDS)-0833, 2021).", "The remaining notes are on the crystal's structure and ground state.", "The gap of a halide in r²SCAN is typically 25 to 35% too narrow, by our tests."], "values": {"sites": {"Rb": {"Vzz_1e21_V_per_m2": -7.53, "asymmetry": 0.0, "isotope": "87Rb", "quadrupole_coupling_size_MHz": 24.3, "highest_NQR_line_MHz": 12.2}, "Li": {"Vzz_1e21_V_per_m2": 0.045, "asymmetry": 0.0, "Vzz_axis": "along c", "isotope": "7Li", "quadrupole_coupling_size_MHz": 0.043, "highest_NQR_line_MHz": 0.022}, "Si": {"Vzz_1e21_V_per_m2": 0.045, "asymmetry": 0.0}, "F": {"Vzz_1e21_V_per_m2": 11.4, "asymmetry": 0.12}}}, "structure": {"cell": {"a": 5.017, "c": 6.01}, "sites": [["Rb", "1a", 0, 0, 0], ["Li", "1d", "1/3", "2/3", 0.5], ["Si", "1f", "2/3", "1/3", 0.5], ["F", "6l", 0.3993, 0.0479, 0.6624]], "relaxed_in": "r²SCAN", "starting_structure": "a calculated one from the Alexandria database"}, "ground_state": {"method": "r²SCAN", "program": "dft", "energy_above_hull_meV_per_atom": 17, "magnetic_order": "none"}, "run_times": {"this_property": ["r²SCAN single point with electric field gradients (9 atoms, 294 k-points): 10 s on 4 vCPUs (Intel Xeon)."]}}